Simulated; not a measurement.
{"title": "Selective deposition: binding and first reactions of RuO₄ [ruthenium tetroxide] on bare CoSi₂(111), ending in a Si–Co–Si trilayer", "notation": "A star marks what is bound to the surface.", "series": [{"series": "Selective deposition: RuO₄ [ruthenium tetroxide] on each surface", "what_changes": "the surface"}, {"series": "Selective deposition: each precursor on bare CoSi₂(111), ending in a Si–Co–Si trilayer", "what_changes": "the precursor"}], "method": {"slab": "The slab was cut from the bulk crystal, with 3 Si–Co–Si trilayers. The lowest is held at the bulk's places. For this record DFT relaxed all but the 27 held atoms of the slab's 81 (Co₂₇Si₅₄), in a periodic cell of 11.26 by 11.26 Å at 120° (1.10 nm²) that is 25 Å high.", "dft": "Plane-wave PAW DFT in our DFT code, with a cutoff of 540 eV (around which the plane waves fade out), a 3×3 mesh of k-points shifted from Γ by 0.5 and 0.5 of a step, Gaussian smearing of 0.2 eV and a dipole correction. Each gas is one molecule in a box, at the same cutoff. Structures were converged on r²SCAN+rVV10's own forces, to 0.03 eV/Å unless a doubt says otherwise, by our optimiser, in which a learned potential only chooses the next point. Each energy is then a single point with a search for lower electronic states, magnetic ones included. The values in optB88-vdW, rev-vdW-DF2 and RPBE are such single points on r²SCAN+rVV10's structures, and not those methods' own minima or saddles. RPBE has no dispersion term, so can put a state that dispersion binds, as it does a large adsorbed molecule, far too high.", "search_for_poses": "Poses of the whole molecule were proposed by the learned potential PET-MAD-S 1.6.0 and another learned potential, from 208 starts and by brief heating. DFT relaxed 6 of the lowest. The bound state is the lowest that stayed whole, of those and of the reactions' own starts, and a lower one may exist.", "search_for_reactions": "The sorts of reaction were chosen by rule, from the molecule's groups and the face's sites. Each was searched with the potential PET-MAD (PET-MAD-S 1.6, learned from r²SCAN without spin), with D3(BJ) added, from many docked starts at a few sites of each kind and from the lowest poses, by climbing from half-made bonds and by driving them. DFT followed the likeliest paths of the likeliest sorts, going by their tops and by how firmly their products are held. A product is its own path's, and a lower one may lie at another site. A saddle has a negative curvature in DFT, and was followed down on both sides. No barrier was searched for between the gas, the bound state and a path's own start. A lower path, or another reaction altogether, may exist.", "warnings": "The optimiser's points go through the program's interface for dynamics, which can warn of a trajectory's energy whenever the search jumps to an unrelated structure. A real change of electronic state at a given structure shows against its single point, and is then listed as a doubt.", "states": "All of these are r²SCAN+rVV10's, unless a key names another method. An atom's number is its place in the cell, and a bonded neighbour is any atom within about 1.3 times the sum of the covalent radii, which at a saddle can be a mere contact. Energies count from the surface before the step, with any arriving gas far away. An imaginary wavenumber is from DFT's curvature along a direction that the optimiser's model gave, so its size is a lower limit. Where a molecule has no bound empty level, its LUMO is a state of its box. The dipole is the whole cell's, and is positive where its positive end is on top. Lists of vibrations hold the other atoms still, and so can give a smaller imaginary one. Positions are those of the molecule and the atoms that hold it, with the vacuum along +z."}, "known_errors": ["This method's transition states missed our check against measurements: r²SCAN+rVV10 put 18 of 19, mostly of small molecules on silicon and metals, lower against the gas than experiments do, and was off by 0.38 eV on average (76% of their mean size, or 3.7 decades in a rate at 250 °C), and rev-vdW-DF2 by 0.30 eV (59%). A second check judged r²SCAN+rVV10's mean errors by pass marks that we fixed beforehand. Its measurements are mostly of small molecules, and its desorptions mostly of weakly bound ones, near 200 K. The 55 free-energy barriers to desorption from metals were 22% off, mostly too high, which passes, but is no better than guessing one value for all (rev-vdW-DF2 was 30% off, mostly too low, and misses). Without Au and Ag r²SCAN+rVV10's error is 32%, which would miss. The 31 on bare oxides and graphite were 18% off, which passes (rev-vdW-DF2 was 29% off, and misses). The 20 prefactors of desorption were 1.5 decades off, mostly too high, which only just passes, but is no better than guessing one value for all. The 16 free-energy barriers to a first reaction on metals were 26% off, mostly too low, which misses (rev-vdW-DF2 was 26% off, mostly too low, and misses). The 14 free-energy barriers to a layer's decomposition on metals were 51% off, mostly too high, which misses, and is no better than guessing one value for all (rev-vdW-DF2 was 50% off, and misses). The worst was four times too high, in a perfect layer that left its fragments no free site, and 3 more layers gave no value. The 10 chances that a precursor reacts at a collision were 4.2 decades off, too high in 8, which misses, and is no better than guessing one value for all (rev-vdW-DF2 was 4.0 decades off, too high in 8, and misses). About half of those references are our estimates from the dose that saturates a face, whereas the calculation is for its best site. The 12 chances that H₂ or CH₄ reacts at a collision with a metal were 1.6 decades off, too high in 12, which passes (rev-vdW-DF2 was 1.0 decades off, too high in 10, and passes). The 43 full layers' densities were 27% off, which misses. On metals the outcome was right for 42 of 43 molecules that react on heating, and 18 of 27 that leave whole, which misses. Another 5 of its slowest cases hadn't ended. No rate was checked for a precursor of Mo, Ru or Hf, on a native oxide, or for any precursor on a layer.", "In r²SCAN+rVV10, 39 bound states moved by 0.02 eV on average (1% of the binding), and by 0.2 eV at most. The tops of 34 fastest reactions moved by 0.11 eV (11% of the barrier): four were lower by 0.1 to 0.5 eV, and three were higher, the worst by 0.8 and 1.2 eV. Once a slower reaction's top fell by 0.5 eV, which made it the fastest. Both searches share their potentials and their rules for sites, so they can miss the same path.", "Four cases with cobalt's spin, three of them on its oxide, were repeated in VASP as r²SCAN+rVV10 single points. Of their 14 energies, 12 agree within 0.03 eV (by 1% of their mean size, on average). The other two are 0.4 and 1.1 eV higher in VASP (32% and 24%), which kept another spin in the first, and probably another electronic state in the second. Two repeats on the metal didn't finish.", "Outside the rates, energies are electronic ones, extrapolated to no smearing, with no zero-point, thermal or entropy terms and no spin–orbit coupling. They hold for this slab and coverage, and the slab's size wasn't varied for this case.", "The face is one ideal slab, without steps, defects or impurities other than any that its description names, and it carries one such molecule in each cell.", "These are calculated steps on ideal slabs, and no forecast of whether or where a film grows, even where the methods agree. A rule that we built on such steps called 22 of 50 published cases of selective deposition rightly (44%), where always saying “no selectivity” gets 25."], "binding": {"value": {"quantity": "adsorption energy, which is negative where it binds. With its sign turned it's the barrier to desorption, if none lies in the way of adsorption", "eV": {"r²SCAN+rVV10": -5.99, "optB88-vdW": -5.12, "rev-vdW-DF2": -4.97, "RPBE": -3.58}, "agreement": "The slab's 3 methods with dispersion agree on the sign, and span 1.02 eV, or 17% of r²SCAN+rVV10's value. RPBE, without dispersion, has the same sign as r²SCAN+rVV10."}, "relaxed_poses_above_the_lowest_in_r²SCAN+rVV10_eV": "0.00 (it reacted), 0.01 (it reacted), 1.22 (it reacted), 2.07, 2.07, 3.08. These are the relaxations' own energies, before any search for a lower magnetic state.", "held_by": "3 bonds between its O and the face's Si and 3 bonds between its O and the face's Co", "shortest_distances_Å": {"its O to the face's Si": 1.67, "its O to the face's Co": 2.15}, "its_most_stretched_bond": "Ru–O, by 18%", "states": {"the surface alone": {"bonded_neighbours_Å": {"Si76": "Co68 2.26, Co71 2.27, Co67 2.27, Si59 2.60, Si55 2.60, Si58 2.61", "Si78": "Co67 2.26, Co70 2.27, Co69 2.27, Si58 2.60, Si57 2.60, Si60 2.61"}, "bader_charges_e": {"Si76": 0.41, "Si78": 0.41}, "work_function_eV": 5.33, "dipole_e_Å": -0.06}, "the free molecule": {"bonded_neighbours_Å": {"Ru82": "O86 1.68, O83 1.68, O85 1.68, O84 1.68", "O83": "Ru82 1.68", "O85": "Ru82 1.68"}, "bader_charges_e": {"Ru82": 2.42, "O83": -0.61, "O85": -0.61}, "homo_lumo_gap_eV": {"r²SCAN+rVV10": 3.5}}, "the bound molecule": {"bonded_neighbours_Å": {"Si76": "O85 1.67, Co68 2.19, Co67 2.24, Co71 2.34, Si59 2.56, Si55 2.59, Si58 2.69", "Si78": "O83 1.67, Co69 2.20, Co70 2.24, Co67 2.33, Si57 2.56, Si60 2.59, Si58 2.68", "Ru82": "O86 1.63, O83 1.98, O84 1.98, O85 1.98", "O83": "Si78 1.67, Ru82 1.98, Co67 2.15", "O85": "Si76 1.67, Ru82 1.98, Co71 2.15"}, "bader_charges_e": {"Si76": 1.24, "Si78": 1.24, "Ru82": 1.72, "O83": -1.32, "O85": -1.32, "sum over the atoms from the gas": -2.9}, "work_function_eV": 5.34, "dipole_e_Å": -0.08}}, "vibrations": {"method": "r²SCAN+rVV10, harmonic, with imaginary wavenumbers written as negative", "moving_atoms": "O4RuSi3", "zero_point_energy_less_the_reactants_eV": 0.05, "wavenumbers_per_cm": [1013, 785, 777, 776, 477, 477, 464, 362, 361, 360, 302, 302, 289, 279, 279, 248, 231, 221, 220, 190, 189, 130, 80, 80]}, "positions_Å": "Si55 -3.77 17.30 12.13; Si57 -1.87 14.09 12.14; Si58 0.01 17.33 12.11; Si59 -1.86 20.57 12.14; Si60 1.92 14.07 12.13; Co67 -1.90 16.28 13.00; Co68 -3.76 19.50 12.89; Co69 0.01 12.99 12.89; Co70 1.86 16.21 12.99; Co71 0.05 19.50 13.00; Si76 -1.96 18.45 13.57; Si78 0.02 15.08 13.56; Si79 1.95 18.47 13.57; Ru82 0.01 17.33 15.91; O83 -0.78 15.89 14.79; O84 1.64 17.37 14.79; O85 -0.85 18.73 14.79; O86 0.01 17.32 17.54"}, "reactions": [{"sort": "scission of its Ru–O bond", "equation": "RuO₄ → RuO₃* + O*, with further changes of bonds", "reacting_bonds": {"where_the_path's_search_began": "with only the ligand brought to a Si atom bonded to three Co and three Si", "bonds_to_break": ["Ru82–O83"], "pairs_that_the_search_drew_together": ["O83–Si78"]}, "outcome": "One saddle was found on the path.", "values": [{"quantity": "energy of the highest saddle, from the reactants apart", "eV": {"r²SCAN+rVV10": -6.91, "optB88-vdW": -5.92, "rev-vdW-DF2": -5.82, "RPBE": -4.23}, "agreement": "The slab's 3 methods with dispersion agree on the sign, and span 1.09 eV, or 16% of r²SCAN+rVV10's value. RPBE, without dispersion, has the same sign as r²SCAN+rVV10."}, {"quantity": "largest rise to a saddle on the path itself", "eV": {"r²SCAN+rVV10": 0.38, "optB88-vdW": 0.45, "rev-vdW-DF2": 0.38, "RPBE": 0.34}, "agreement": "The slab's 3 methods with dispersion span 0.07 eV, or 18% of r²SCAN+rVV10's value."}, {"quantity": "reaction energy with all the products on the surface, from the reactants apart", "eV": {"r²SCAN+rVV10": -8.02, "optB88-vdW": -6.98, "rev-vdW-DF2": -6.9, "RPBE": -5.28}, "agreement": "The slab's 3 methods with dispersion agree on the sign, and span 1.12 eV, or 14% of r²SCAN+rVV10's value. RPBE, without dispersion, has the same sign as r²SCAN+rVV10."}], "notes": ["In the potential, 1 of the 15 paths that were found reached the product with no saddle."], "states": [{"state": "the path's start", "is": "a minimum", "energy_eV": -7.29, "lengths_Å": {"Ru82–O83": 2.31, "O83–Si78": 1.66}, "bonded_neighbours_Å": {"Si78": "O83 1.66, Co67 2.28, Co70 2.32, Co69 2.41, Si60 2.66, Si57 2.73, Si58 2.82", "Ru82": "O85 2.00, O84 2.01, O86 2.10, O83 2.31, Si74 2.39, Si56 2.84", "O83": "Si78 1.66, Co69 1.93, Ru82 2.31"}, "bader_charges_e": {"Si78": 1.2, "Ru82": 0.87, "O83": -1.38, "sum over the atoms from the gas": -4.48}, "work_function_eV": 5.53, "dipole_e_Å": -0.19, "other_bonds_since_the_reactants": "Si56–Ru82, Co65–O84, Co68–O86, Co69–O83, Si73–O84, Si74–Ru82, Si74–O85 and Si77–O86 formed, and Si56–Si74 and Co69–Si74 parted"}, {"state": "the saddle", "is": "a saddle", "energy_eV": -6.91, "lengths_Å": {"Ru82–O83": 2.84, "O83–Si78": 1.62}, "imaginary_wavenumber_per_cm": 93, "bonded_neighbours_Å": {"Si78": "O83 1.62, Co67 2.25, Co70 2.28, Co69 2.42, Si60 2.62, Si57 2.67, Si58 2.69", "Ru82": "O85 1.94, O84 1.95, O86 2.12, Si74 2.39, Si56 2.76", "O83": "Si78 1.62, Co69 1.95"}, "bader_charges_e": {"Si78": 1.33, "Ru82": 0.87, "O83": -1.38, "sum over the atoms from the gas": -4.41}, "work_function_eV": 5.64, "dipole_e_Å": -0.28, "other_bonds_since_the_reactants": "Si56–Ru82, Co68–O86, Co69–O83, Si73–O84, Si74–Ru82, Si74–O85 and Si77–O86 formed"}, {"state": "the path's end", "is": "a minimum", "energy_eV": -8.02, "lengths_Å": {"Ru82–O83": 3.41, "O83–Si78": 1.61}, "bonded_neighbours_Å": {"Si78": "O83 1.61, Co70 2.26, Co67 2.27, Co69 2.39, Si58 2.65, Si57 2.65, Si60 2.66", "Ru82": "O86 2.02, O85 2.02, O84 2.12, Si56 2.35, Si73 2.40, Si77 2.55, Si74 2.58", "O83": "Si78 1.61, Co69 1.99"}, "bader_charges_e": {"Si78": 1.39, "Ru82": 0.28, "O83": -1.39, "sum over the atoms from the gas": -5.08}, "work_function_eV": 5.79, "dipole_e_Å": -0.35, "other_bonds_since_the_reactants": "Si56–Ru82, Co65–O85, Co68–O86, Co69–O83, Si73–Ru82, Si73–O84, Si74–Ru82, Si74–O85 and 2 more formed, and Si56–Si73 and Co68–Si73 parted"}], "vibrations_at_its_top": {"method": "r²SCAN+rVV10, harmonic, with imaginary wavenumbers written as negative", "moving_atoms": "O4RuSi5", "zero_point_energy_less_the_reactants_eV": 0.04, "wavenumbers_per_cm": [892, 878, 876, 862, 526, 504, 412, 399, 380, 357, 340, 332, 313, 311, 305, 295, 276, 264, 250, 242, 212, 203, 194, 191, 178, 165, 144, 119, 101, -88]}, "positions_Å": {"the saddle": "Si56 5.70 1.06 12.12; Si57 3.79 4.31 12.14; Si58 5.63 7.63 12.11; Si60 7.45 4.38 12.13; Co67 3.79 6.46 12.88; Co68 7.57 -0.05 12.99; Co69 5.64 3.13 13.04; Co70 7.48 6.53 12.89; Si73 5.64 -1.19 13.61; Si74 3.36 2.21 13.82; Si77 7.63 2.21 13.64; Si78 5.64 5.46 13.69; Ru82 5.34 1.36 14.85; O83 5.66 4.18 14.69; O84 5.42 -0.58 15.11; O85 3.65 2.09 15.42; O86 7.43 1.01 14.74", "the path's end": "Si56 5.62 1.12 12.12; Si57 3.81 4.38 12.11; Si58 5.64 7.62 12.08; Si60 7.47 4.37 12.10; Co65 3.70 -0.03 13.06; Co67 3.77 6.51 12.86; Co68 7.57 -0.04 13.07; Co69 5.64 3.18 13.08; Co70 7.49 6.50 12.85; Si73 5.51 -1.48 14.16; Si74 3.61 2.27 13.67; Si77 7.66 2.27 13.72; Si78 5.63 5.50 13.67; Ru82 5.64 0.89 14.46; O83 5.64 4.29 14.73; O84 5.59 -0.88 15.62; O85 3.65 1.01 14.76; O86 7.64 0.98 14.77"}}, {"sort": "a reaction in which the face's Si–Si bond parts", "equation": "RuO₄ → RuO₃* + O*, with further changes of bonds", "reacting_bonds": {"where_the_path's_search_began": "as in a pose that reacted while it was relaxed", "bonds_to_form": ["O86–Si73", "O84–Si74", "O83–Si77", "O85–Si77"], "bonds_to_break": ["Si56–Si77"], "pairs_that_the_search_drew_together": ["Ru82–Si56"]}, "outcome": "Three saddles were found on the path.", "values": [{"quantity": "barrier, from the bound molecule to the highest saddle", "eV": {"r²SCAN+rVV10": 0.35, "optB88-vdW": 0.35, "rev-vdW-DF2": 0.34, "RPBE": 0.34}, "agreement": "The slab's 3 methods with dispersion span 0.01 eV, or 3% of r²SCAN+rVV10's value."}, {"quantity": "energy of the highest saddle, from the reactants apart", "eV": {"r²SCAN+rVV10": -5.63, "optB88-vdW": -4.77, "rev-vdW-DF2": -4.64, "RPBE": -3.25}, "agreement": "The slab's 3 methods with dispersion agree on the sign, and span 0.99 eV, or 18% of r²SCAN+rVV10's value. RPBE, without dispersion, has the same sign as r²SCAN+rVV10."}, {"quantity": "largest rise to a saddle on the path itself, between the two states that give it in r²SCAN+rVV10", "eV": {"r²SCAN+rVV10": 1.47, "optB88-vdW": 1.53, "rev-vdW-DF2": 1.4, "RPBE": 1.34}, "agreement": "The slab's 3 methods with dispersion span 0.13 eV, or 9% of r²SCAN+rVV10's value."}, {"quantity": "reaction energy with all the products on the surface, from the reactants apart", "eV": {"r²SCAN+rVV10": -8.08, "optB88-vdW": -7.1, "rev-vdW-DF2": -6.97, "RPBE": -5.21}, "agreement": "The slab's 3 methods with dispersion agree on the sign, and span 1.11 eV, or 14% of r²SCAN+rVV10's value. RPBE, without dispersion, has the same sign as r²SCAN+rVV10."}], "states": [{"state": "saddle 1", "is": "a saddle", "energy_eV": -5.63, "lengths_Å": {"O86–Si73": 4.14, "O84–Si74": 1.63, "O83–Si77": 2.99, "O85–Si77": 1.67, "Si56–Si77": 2.66, "Ru82–Si56": 3.61}, "angles_deg": {"Si56–Si77–O83": 68, "Si56–Si77–O85": 86}, "imaginary_wavenumber_per_cm": 140, "bonded_neighbours_Å": {"Si56": "Co41 2.25, Co65 2.31, Co69 2.34, Co68 2.36, Si49 2.61, Si46 2.62, Si50 2.62, Si77 2.66, Si73 2.69, Si74 2.76", "Si73": "O83 1.68, Co64 2.19, Co65 2.25, Co68 2.36, Si55 2.58, Si61 2.61, Si56 2.69", "Si74": "O84 1.63, Co66 2.19, Co69 2.25, Co65 2.38, Si57 2.53, Si62 2.54, Si56 2.76", "Si77": "O85 1.67, Co72 2.20, Co68 2.24, Co69 2.32, Si60 2.58, Si59 2.62, Si56 2.66", "Ru82": "O86 1.64, O84 1.95, O83 1.98, O85 2.01", "O83": "Si73 1.68, Ru82 1.98, Co68 2.04", "O84": "Si74 1.63, Ru82 1.95", "O85": "Si77 1.67, Ru82 2.01, Co69 2.15", "O86": "Ru82 1.64"}, "bader_charges_e": {"Si56": 0.45, "Si73": 1.19, "Si74": 1.31, "Si77": 1.25, "Ru82": 1.67, "O83": -1.32, "O84": -1.32, "O85": -1.31, "O86": -0.61, "sum over the atoms from the gas": -2.9}, "work_function_eV": 5.47, "dipole_e_Å": -0.16, "other_bonds_since_the_reactants": "Co68–O83 and Co69–O85 formed"}, {"state": "the path's end", "is": "a minimum", "energy_eV": -8.08, "lengths_Å": {"O86–Si73": 1.65, "O84–Si74": 1.59, "O83–Si77": 1.66, "O85–Si77": 1.67, "Si56–Si77": 3.5, "Ru82–Si56": 2.35}, "bonded_neighbours_Å": {"Si56": "Co41 2.21, Co65 2.35, Co68 2.37, Co69 2.44, Ru82 2.35, Si46 2.57, Si49 2.61, Si50 2.66, Si73 2.78", "Si73": "O86 1.65, Co64 2.15, Co68 2.31, Co65 2.37, Si55 2.57, Si61 2.58, Si56 2.78, Ru82 2.65", "Si74": "O84 1.59, Co66 2.13, Co65 2.39, Ru82 2.50, Si62 2.62, Si57 2.93", "Si77": "O83 1.66, O85 1.67, Co72 2.11, Si59 2.91", "Ru82": "O85 2.04, O86 2.04, O84 2.08, O83 2.15, Si56 2.35, Si74 2.50, Si73 2.65", "O83": "Si77 1.66, Co68 1.95, Ru82 2.15", "O84": "Si74 1.59, Ru82 2.08", "O85": "Si77 1.67, Co69 1.91, Ru82 2.04", "O86": "Si73 1.65, Co65 2.02, Ru82 2.04"}, "bader_charges_e": {"Si56": 0.66, "Si73": 1.31, "Si74": 1.45, "Si77": 1.95, "Ru82": 0.58, "O83": -1.35, "O84": -1.35, "O85": -1.33, "O86": -1.31, "sum over the atoms from the gas": -4.75}, "work_function_eV": 5.47, "dipole_e_Å": -0.15, "other_bonds_since_the_reactants": "Co65–O86, Co68–O83, Co69–O85, Si73–Ru82 and Si74–Ru82 formed, and Si56–Si74, Co69–Si74, Co69–Si77 and Ru82–O83 parted"}]}], "rates": {"about": "Rates are by transition-state theory, from each named method's energies on r²SCAN+rVV10's structures, with a value for each temperature. The spread is the range of the methods' logarithms. rev-vdW-DF2 and optB88-vdW are close kin, so their agreement shows little. Gases are ideal, with their translation, rigid rotation, symmetry number and spin. Calculated vibrations are r²SCAN+rVV10's harmonic ones, of the whole molecule and of the surface's light atoms that it engages. A small imaginary one counts as real, and any under 50 cm⁻¹ is raised to that. Estimated vibrations come from a rule of ours, which turns a gas's rigid motions into soft vibrations and is fitted to calculated ones, so their prefactors are only typical ones. On 919 calculated states, most of them outside that fit, it misses the free energy's thermal part by 12% on average (about 13-fold in a rate at 280 °C), and by far more with bulky ligands, so it's shifted to match a like calculated state where there is one. Every site is taken to cover 0.2 nm², to match the calculated one, to ignore its neighbours and to trap each molecule that strikes it while it's empty. Desorption follows from that by detailed balance. “At once” marks a constant over kT/h, about 10¹³ s⁻¹, where this theory fails and no spread is given. A reaction's rate is how fast an unreacted site is converted for good, if that were its only reaction. A product can fall back until its by-product leaves, or until a further step uses it up, which is assumed to take a second. Only the time that a site spends unreacted is counted, so a rate can exceed that step's. The rate includes the wait for a molecule, so it can't exceed the collisions, and methods that all reach that limit may still differ on the barrier. Tunnelling, other conformers and a weakly bound molecule's free gliding are left out, so the spread isn't the whole error. These are single steps on an ideal face, and not rates of growth.", "celsius": [150, 250, 350, 450], "gas_pressure_Pa": 10, "log10_collisions_with_a_site_per_second": [4.3, 4.3, 4.2, 4.2], "the_whole_molecule": {"vibrations": "calculated", "entropy_of_adsorption_J_per_mol_K_at_250_C_and_1_bar": -186, "desorption": {"log10_prefactor_per_second_at_250_C": 17.8, "arrhenius_activation_energy_eV_at_250_C": {"r²SCAN+rVV10": 5.88, "rev-vdW-DF2": 4.87, "optB88-vdW": 5.01}, "log10_rate_constant_per_second": {"r²SCAN+rVV10": [-52.3, -38.9, -29.8, -23.3], "rev-vdW-DF2": [-40.3, -29.2, -21.7, -16.2], "optB88-vdW": [-42.0, -30.6, -22.8, -17.2], "spread": [12.0, 9.7, 8.1, 7.1]}}, "log10_share_of_sites_taken_if_it_did_not_react": {"r²SCAN+rVV10": [0.0, 0.0, 0.0, 0.0], "rev-vdW-DF2": [0.0, 0.0, 0.0, 0.0], "optB88-vdW": [0.0, 0.0, 0.0, 0.0], "spread": [0.0, 0.0, 0.0, 0.0]}}, "reactions": [{"equation": "RuO₄ → RuO₃* + O*, with further changes of bonds", "vibrations": "calculated", "over_its_transition_state_from_the_bound_molecule": {"log10_rate_constant_per_second": {"r²SCAN+rVV10": ["at once", "at once", "at once", "at once"], "rev-vdW-DF2": ["at once", "at once", "at once", "at once"], "optB88-vdW": ["at once", "at once", "at once", "at once"]}}, "log10_reverse_rate_constant_per_second": {"r²SCAN+rVV10": [-0.5, 2.0, 3.7, 4.9], "rev-vdW-DF2": [-0.2, 2.2, 3.9, 5.1], "optB88-vdW": [0.0, 2.4, 4.1, 5.2], "spread": [0.5, 0.4, 0.4, 0.3]}, "log10_chance_that_a_colliding_molecule_reacts_before_it_leaves": {"r²SCAN+rVV10": [0.0, 0.0, 0.0, 0.0], "rev-vdW-DF2": [0.0, 0.0, 0.0, 0.0], "optB88-vdW": [0.0, 0.0, 0.0, 0.0], "spread": [0.0, 0.0, 0.0, 0.0]}, "log10_rate_per_site_per_second_if_it_were_the_only_reaction": {"r²SCAN+rVV10": [4.3, 4.3, 4.2, 4.2], "rev-vdW-DF2": [4.3, 4.3, 4.2, 4.2], "optB88-vdW": [4.3, 4.3, 4.2, 4.2], "spread": [0.0, 0.0, 0.0, 0.0]}}, {"equation": "RuO₄ → RuO₃* + O*, with further changes of bonds", "vibrations": "calculated and estimated", "over_its_transition_state_from_the_bound_molecule": {"log10_prefactor_per_second_at_250_C": 12.8, "log10_rate_constant_per_second": {"r²SCAN+rVV10": [8.5, 9.3, 9.9, 10.3], "rev-vdW-DF2": [8.7, 9.5, 10.0, 10.4], "optB88-vdW": [8.6, 9.4, 9.9, 10.3], "spread": [0.2, 0.2, 0.1, 0.1]}}, "log10_rate_per_site_per_second_if_it_were_the_only_reaction": {"r²SCAN+rVV10": [4.3, 4.3, 4.2, 4.2], "rev-vdW-DF2": [4.3, 4.3, 4.2, 4.2], "optB88-vdW": [4.3, 4.3, 4.2, 4.2], "spread": [0.0, 0.0, 0.0, 0.0]}}]}, "run_times": ["placing of the adsorbate's starts, by geometry alone: 2 s on 4 vCPUs (Intel Xeon).", "relaxations with a learned potential, and not DFT, 2 runs (86 atoms): 1 to 31 s each on one shared H100.", "anneals by molecular dynamics, and relaxations with a learned potential, and not DFT, 3 runs (86 atoms): 40 to 54 s each on one shared H100.", "search for poses with the learned potential PET-MAD-S 1.6.0 and D3 (86 atoms): 1,744 s on 16 vCPUs (AMD EPYC).", "r²SCAN+rVV10 relaxation in our DFT code, with the learned potential PET-MAD choosing the steps, 8 runs (81 to 86 atoms): 72 to 1,880 s each on 16 vCPUs (AMD EPYC, Intel Xeon).", "r²SCAN+rVV10 single point in our DFT code, with a search for lower electronic states, 20 runs (81 to 86 atoms): 528 to 1,386 s each on 16 vCPUs (AMD EPYC, Intel Xeon).", "r²SCAN+rVV10 relaxation of a molecule in our DFT code, with the learned potential PET-MAD choosing the steps (5 atoms): 27 s on 8 vCPUs (AMD EPYC).", "r²SCAN+rVV10 single point of a molecule in our DFT code, with a search for lower electronic states (5 atoms): 35 s on 8 vCPUs (AMD EPYC).", "search for the step's paths with the learned potential PET-MAD and D3(BJ) (86 atoms): 4,703 s on 16 vCPUs (AMD EPYC).", "r²SCAN+rVV10 search for saddles and their ends in our DFT code, with the learned potential PET-MAD choosing the steps, 3 runs (86 atoms): 5,396 to 19,807 s each on 32 vCPUs (AMD EPYC, Intel Xeon).", "rev-vdW-DF2 single point of a molecule in our DFT code, with a search for lower electronic states (5 atoms): 14 s on 8 vCPUs (AMD EPYC).", "optB88-vdW single point of a molecule in our DFT code, with a search for lower electronic states (5 atoms): 13 s on 8 vCPUs (AMD EPYC).", "RPBE single point of a molecule in our DFT code, with a search for lower electronic states (5 atoms): 11 s on 8 vCPUs (AMD EPYC).", "rev-vdW-DF2 single point in our DFT code, with a search for lower electronic states, 2 runs (81 to 86 atoms): 268 to 318 s each on 16 vCPUs (AMD EPYC, Intel Xeon).", "optB88-vdW single point in our DFT code, with a search for lower electronic states, 2 runs (81 to 86 atoms): 359 to 461 s each on 16 vCPUs (Intel Xeon).", "RPBE single point in our DFT code, with a search for lower electronic states, 2 runs (81 to 86 atoms): 186 to 507 s each on 16 vCPUs (AMD EPYC, Intel Xeon).", "rev-vdW-DF2 single points on 3 structures in our DFT code, with a search for lower electronic states (86 atoms): 2,118 s on 16 vCPUs (Intel Xeon).", "optB88-vdW single points on 3 structures in our DFT code, with a search for lower electronic states (86 atoms): 2,349 s on 16 vCPUs (Intel Xeon).", "RPBE single points on 3 structures in our DFT code, with a search for lower electronic states (86 atoms): 2,643 s on 16 vCPUs (Intel Xeon).", "rev-vdW-DF2 single points on 7 structures in our DFT code, with a search for lower electronic states (86 atoms): 1,676 s on 16 vCPUs (AMD EPYC).", "optB88-vdW single points on 7 structures in our DFT code, with a search for lower electronic states (86 atoms): 1,684 s on 16 vCPUs (AMD EPYC).", "RPBE single points on 7 structures in our DFT code, with a search for lower electronic states (86 atoms): 4,972 s on 16 vCPUs (Intel Xeon).", "r²SCAN+rVV10 force constants by finite differences in our DFT code, 5 runs (81 to 86 atoms): 929 to 4,518 s each on 16 vCPUs (AMD EPYC, Intel Xeon).", "r²SCAN+rVV10 force constants by finite differences in our DFT code (5 atoms): 96 s on 8 vCPUs (AMD EPYC)."]}